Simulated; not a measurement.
{"material": "amorphous SiO₂/largely crystalline HfO₂ with an oxide layer of 50% Lu and 50% Tl", "family": "dipole layers between amorphous silica and largely crystalline hafnia", "design": {"dopant": "Tl", "codopant": "Lu", "share": 50}, "added_cations_1e14_per_cm2": {"Lu": 3.63, "Tl": 3.63}, "method": "Learned potentials made this structure. NEP89 quenched the two films, and PET-MAD relaxed them, and then, with every mass set to 25 u, melted the middle of the stack at 5000 K, held it at 3200 K for 4.5 ps, cooled it to 1400 K in 9 ps and then to 100 K, and relaxed it. r²SCAN at 500 eV (PAW, Γ point, dipole correction) then relaxed it for up to 12 steps, towards 0.12 eV/Å. Atoms tagged 0 stayed where the potentials put them, and those tagged 2 moved as one body. The undoped stacks' and crystalline oxides' values were calculated beforehand in the DFT code, with the same PAW files. A threshold shift is the vacuum step of a blank, which is the same stack with a layer of HfO₂, less this stack's.", "check_against_measurements": "This method missed its check: for six elements, differences between mean shifts were 0.32 V off, where 0.25 was allowed and predicting no change gives 0.44. That supports a large change's direction, and not its size. The other quantities are unchecked. No measured shift was compared for Lu. No measured shift was compared for Tl.", "limits": "There is no silicon channel, gate metal or fixed charge, and the layer was put at the interface by hand. The potentials have no explicit long-range electrostatics. PET-MAD's energies favour large dipoles more than r²SCAN's do, so it probably exaggerates differences between layers. The slab's free faces can set its gap. The melt's height is fixed by an assumed volume for each oxide, which the added thickness mostly repeats.", "note": "This is one small glass. Its step scatters from glass to glass by 0.6 to 1.2 V, depending on the layer, so only the mean of many is a prediction. A state's shares are as the DFT code divides it among the atoms, and another division would give other shares.", "zero_of_the_shifts": "The blank only adds HfO₂ to HfO₂, which should shift nothing, yet its vacuum step lies 0.26 ± 0.05 V from that of the stack with no layer, for an unknown cause. So the zero of these shifts is unsure by about that much, and those from the blank were mostly more negative than the measured ones.", "threshold_shift_of_all_cells_V": {"mean": -0.734, "standard_error": 0.084, "cells": 125, "mean_from_the_stack_with_no_layer": -0.454}, "r2SCAN": {"vacuum_step_hafnia_less_silica_eV": -1.359, "slab_gap_eV": 3.37, "highest_filled_state_shares": {"Si": 0.02, "O": 0.68, "Hf": 0.02, "Tl": 0.19, "Lu": 0.09}, "lowest_empty_state_shares": {"Si": 0.01, "O": 0.34, "Hf": 0.09, "Tl": 0.55, "Lu": 0.01}, "threshold_shift_V": 0.112, "largest_force_left_eV_per_angstrom": 0.087, "dopants": {"Lu": {"effective_coordination_number": 4.73, "oxygen_bond_angstrom": 2.175, "share_of_its_oxygens_on_Si": 0.53, "share_of_its_oxygens_on_Hf": 0.47}, "Tl": {"effective_coordination_number": 3.72, "oxygen_bond_angstrom": 2.724, "share_of_its_oxygens_on_Si": 0.47, "share_of_its_oxygens_on_Hf": 0.59}}, "Si_O_Si_bridges": 43, "oxygens_on_one_Si": 10, "O_O_bonds": 0}, "structure_from_the_learned_potentials": {"cell_angstrom": [10.5, 10.5, 29.0], "elements": "Si O O O O O O Si O Si O O Si O Si Si O O O O O O O Si O Si Si Si O Si O O Si O Si O O O Si Si O O O O O O Si Si O O O O O O Si Si O O O O O Si Si O O O O Si O Si O Si Hf O O Hf O O Hf Hf Hf O O Hf O O Hf O O O O O O Hf Hf O O Hf O O O O O O O O Hf O O Hf O O Hf Hf O O Hf O O O O O O Hf O Hf O O O Hf O O O Hf Hf Hf Hf O O O O O Hf Hf O O Tl O Tl Lu O O Lu O Lu Lu O O Tl Tl", "tags": "1110101010101110100110010101011000111110100101100001110011010011010000012111122211122211212122121112111211122212212212112221211112122121212122221111111111111111", "positions_angstrom": [[6.7, 5.3, 11.818], [1.695, 8.988, 9.171], [4.205, 7.941, 13.55], [4.388, 4.452, 6.091], [10.468, 5.364, 13.385], [7.135, 4.186, 6.024], [2.97, 1.244, 9.579], [8.097, 5.47, 6.4], [5.81, 3.904, 11.529], [2.338, 1.19, 5.835], [6.138, 1.512, 9.813], [5.652, 2.505, 7.468], [5.365, 8.463, 9.513], [7.087, 5.904, 10.355], [3.11, 7.758, 14.744], [0.326, 8.301, 8.46], [6.755, 9.229, 9.698], [5.387, 7.601, 8.069], [7.51, 8.94, 7.002], [6.968, 1.598, 12.072], [2.099, 6.557, 14.198], [2.685, 3.723, 7.803], [7.8, 0.941, 7.593], [0.135, 2.254, 10.741], [9.202, 10.196, 5.447], [6.7, 2.651, 10.862], [0.176, 9.542, 5.778], [0.583, 6.886, 13.672], [9.549, 5.746, 5.699], [2.682, 10.084, 9.901], [9.556, 1.085, 10.652], [5.148, 8.707, 5.807], [6.307, 1.23, 8.24], [0.181, 9.492, 7.392], [9.846, 7.714, 11.264], [6.081, 6.424, 12.788], [8.787, 8.607, 12.022], [4.999, 7.55, 10.855], [7.382, 4.909, 9.112], [5.132, 10.328, 6.063], [8.006, 4.733, 12.609], [1.743, 5.409, 5.863], [5.978, 4.854, 8.305], [10.029, 3.605, 11.418], [0.517, 6.892, 7.67], [0.895, 2.726, 9.361], [5.357, 7.879, 12.407], [0.481, 6.482, 6.096], [0.49, 7.967, 5.31], [2.345, 2.781, 5.378], [3.814, 0.568, 5.518], [4.132, 9.493, 9.642], [9.821, 8.233, 9.701], [3.762, 7.174, 16.128], [2.765, 4.144, 6.233], [6.256, 7.944, 6.738], [7.717, 3.472, 9.854], [6.107, 9.32, 12.567], [8.501, 5.274, 7.975], [3.373, 1.214, 13.197], [6.557, 0.323, 5.4], [7.849, 10.387, 6.331], [1.914, 0.687, 12.644], [9.566, 6.122, 11.034], [1.267, 0.123, 5.206], [1.352, 2.009, 11.827], [5.297, 0.058, 7.689], [2.272, 2.344, 8.549], [1.971, 1.234, 7.419], [5.749, 4.013, 6.914], [7.004, 6.656, 6.12], [9.546, 4.936, 12.113], [10.156, 2.202, 23.359], [4.884, 0.34, 19.983], [7.334, 3.883, 20.129], [0.658, 5.675, 19.638], [9.964, 9.05, 17.806], [3.758, 3.95, 23.786], [2.315, 7.449, 22.264], [4.906, 5.698, 23.352], [3.331, 3.988, 18.498], [6.842, 2.351, 17.889], [7.078, 7.42, 20.045], [10.154, 5.701, 23.368], [6.156, 5.7, 21.767], [6.198, 0.448, 23.733], [0.639, 2.196, 19.58], [4.183, 3.813, 16.56], [9.006, 7.452, 23.794], [2.049, 9.181, 18.012], [9.009, 0.458, 23.794], [10.101, 0.369, 19.591], [9.007, 3.949, 23.789], [4.904, 9.196, 23.358], [0.686, 9.134, 19.558], [0.905, 9.194, 21.782], [1.772, 2.645, 18.025], [8.581, 3.936, 18.523], [10.015, 7.414, 19.834], [0.949, 3.952, 23.732], [7.367, 9.264, 18.034], [4.837, 3.926, 19.953], [10.016, 3.934, 19.97], [3.433, 9.198, 21.97], [7.224, 5.526, 18.067], [2.091, 7.405, 20.01], [3.131, 7.374, 18.061], [8.685, 2.202, 21.97], [0.949, 0.451, 23.732], [7.571, 7.451, 22.26], [10.239, 7.689, 14.76], [3.757, 7.449, 23.784], [10.156, 9.2, 23.369], [6.039, 5.56, 19.684], [8.684, 9.203, 21.983], [3.43, 5.699, 21.969], [8.79, 0.277, 17.967], [0.912, 2.2, 21.776], [4.228, 2.102, 18.504], [7.383, 0.538, 20.047], [0.904, 5.704, 21.78], [3.436, 2.198, 21.975], [6.198, 3.956, 23.732], [5.876, 2.134, 19.74], [3.758, 0.447, 23.788], [6.218, 9.321, 19.669], [2.075, 0.469, 20.023], [0.772, 0.326, 13.712], [1.956, 5.624, 18.009], [7.572, 0.452, 22.266], [4.457, 5.96, 18.58], [8.683, 5.702, 21.979], [6.197, 7.446, 23.728], [5.252, 2.117, 16.554], [7.569, 3.952, 22.26], [3.507, 0.108, 18.483], [4.904, 2.199, 23.365], [9.781, 5.496, 17.992], [6.158, 2.206, 21.782], [4.53, 8.751, 18.683], [0.948, 7.451, 23.742], [6.158, 9.195, 21.775], [2.32, 3.949, 22.26], [2.321, 0.448, 22.261], [4.284, 0.416, 16.653], [2.06, 4.029, 20.164], [2.934, 3.892, 12.738], [2.229, 10.085, 11.467], [5.747, 5.639, 15.733], [0.334, 9.592, 15.38], [9.216, 0.392, 16.065], [0.689, 7.634, 12.212], [5.374, 0.684, 13.335], [2.336, 9.081, 15.086], [7.918, 10.203, 11.074], [8.596, 7.378, 18.269], [6.164, 1.794, 14.857], [9.557, 2.276, 18.067], [0.892, 4.151, 16.099], [8.898, 2.075, 14.392]]}, "structure_after_r2SCAN": {"cell_angstrom": [10.5, 10.5, 29.0], "elements": "Si O O O O O O Si O Si O O Si O Si Si O O O O O O O Si O Si Si Si O Si O O Si O Si O O O Si Si O O O O O O Si Si O O O O O O Si Si O O O O O Si Si O O O O Si O Si O Si Hf O O Hf O O Hf Hf Hf O O Hf O O Hf O O O O O O Hf Hf O O Hf O O O O O O O O Hf O O Hf O O Hf Hf O O Hf O O O O O O Hf O Hf O O O Hf O O O Hf Hf Hf Hf O O O O O Hf Hf O O Tl O Tl Lu O O Lu O Lu Lu O O Tl Tl", "tags": "1110101010101110100110010101011000111110100101100001110011010011010000012111122211122211212122121112111211122212212212112221211112122121212122221111111111111111", "positions_angstrom": [[6.976, 5.162, 11.88], [1.714, 8.985, 9.153], [4.46, 8.013, 13.401], [4.388, 4.452, 6.091], [10.917, 5.065, 13.259], [7.135, 4.186, 6.024], [2.994, 1.213, 9.546], [8.097, 5.47, 6.4], [6.17, 3.715, 11.655], [2.338, 1.19, 5.835], [6.022, 1.55, 9.788], [5.652, 2.505, 7.468], [5.457, 8.463, 9.49], [7.288, 5.745, 10.399], [3.555, 7.526, 14.661], [0.326, 8.301, 8.46], [6.847, 9.244, 9.646], [5.387, 7.601, 8.069], [7.51, 8.94, 7.002], [7.321, 1.327, 11.852], [2.559, 6.333, 14.055], [2.685, 3.723, 7.803], [7.8, 0.941, 7.593], [0.309, 2.072, 10.794], [9.202, 10.196, 5.447], [6.902, 2.476, 10.8], [0.176, 9.542, 5.778], [0.998, 6.581, 13.612], [9.549, 5.746, 5.699], [2.746, 10.05, 9.868], [9.929, 0.761, 10.639], [5.148, 8.707, 5.807], [6.307, 1.23, 8.24], [0.181, 9.492, 7.392], [10.094, 7.445, 11.279], [6.216, 6.275, 12.763], [8.993, 8.232, 12.093], [5.214, 7.489, 10.797], [7.415, 4.808, 9.088], [5.132, 10.328, 6.063], [8.315, 4.806, 12.722], [1.743, 5.409, 5.863], [5.978, 4.854, 8.305], [9.95, 3.265, 11.5], [0.517, 6.892, 7.67], [0.958, 2.738, 9.436], [5.635, 7.775, 12.328], [0.481, 6.482, 6.096], [0.49, 7.967, 5.31], [2.345, 2.781, 5.378], [3.814, 0.568, 5.518], [4.189, 9.432, 9.638], [9.9, 8.14, 9.769], [4.451, 6.881, 15.864], [2.765, 4.144, 6.233], [6.256, 7.944, 6.738], [7.798, 3.326, 9.704], [6.504, 9.144, 12.479], [8.501, 5.274, 7.975], [3.764, 1.168, 13.053], [6.557, 0.323, 5.4], [7.849, 10.387, 6.331], [2.264, 0.657, 12.618], [9.93, 5.85, 10.95], [1.267, 0.123, 5.206], [1.565, 1.966, 11.87], [5.297, 0.058, 7.689], [2.272, 2.344, 8.549], [1.971, 1.234, 7.419], [5.749, 4.013, 6.914], [7.004, 6.656, 6.12], [9.821, 4.724, 12.102], [11.329, 1.837, 23.14], [6.027, -0.023, 19.747], [8.503, 3.52, 19.903], [1.809, 5.335, 19.425], [11.031, 8.86, 17.572], [4.932, 3.586, 23.566], [3.489, 7.084, 22.045], [6.08, 5.334, 23.133], [4.494, 3.666, 18.312], [7.995, 1.926, 17.691], [8.237, 7.044, 19.824], [11.328, 5.336, 23.148], [7.329, 5.335, 21.548], [7.371, 0.084, 23.514], [1.809, 1.854, 19.379], [5.324, 3.509, 16.398], [10.18, 7.087, 23.575], [3.175, 8.834, 17.901], [10.183, 0.093, 23.575], [11.221, 0.058, 19.474], [10.181, 3.585, 23.57], [6.078, 8.832, 23.138], [1.793, 8.841, 19.364], [2.079, 8.83, 21.563], [2.941, 2.28, 17.808], [9.777, 3.603, 18.308], [11.167, 7.1, 19.552], [2.122, 3.588, 23.513], [8.455, 8.879, 17.854], [6.005, 3.593, 19.733], [11.172, 3.598, 19.772], [4.607, 8.833, 21.751], [8.389, 5.145, 17.826], [3.236, 7.028, 19.817], [4.217, 7.028, 17.883], [9.859, 1.837, 21.751], [2.123, 0.086, 23.513], [8.745, 7.086, 22.041], [10.662, 7.297, 14.774], [4.931, 7.084, 23.565], [11.33, 8.836, 23.15], [7.22, 5.207, 19.446], [9.858, 8.838, 21.764], [4.603, 5.335, 21.75], [9.76, 0.025, 17.924], [2.086, 1.835, 21.557], [5.366, 1.757, 18.317], [8.522, 0.163, 19.814], [2.077, 5.339, 21.561], [4.61, 1.833, 21.756], [7.372, 3.591, 23.513], [7.011, 1.782, 19.532], [4.932, 0.082, 23.569], [7.309, 8.918, 19.45], [3.229, 0.147, 19.818], [1.248, 0.255, 13.789], [3.11, 5.243, 17.836], [8.746, 0.087, 22.047], [5.629, 5.66, 18.352], [9.857, 5.338, 21.76], [7.371, 7.081, 23.509], [6.353, 1.803, 16.375], [8.742, 3.588, 22.041], [4.625, -0.232, 18.253], [6.078, 1.834, 23.146], [10.959, 5.153, 17.78], [7.332, 1.841, 21.563], [5.66, 8.409, 18.403], [2.122, 7.087, 23.523], [7.332, 8.83, 21.556], [3.494, 3.584, 22.04], [3.495, 0.083, 22.042], [5.309, 0.128, 16.381], [3.212, 3.646, 19.957], [3.296, 3.832, 12.263], [2.387, 10.028, 11.454], [6.716, 5.526, 15.55], [0.754, 9.279, 15.263], [9.752, 0.144, 15.975], [0.97, 7.421, 12.188], [5.767, 0.492, 13.273], [2.746, 8.763, 15.188], [8.254, 9.881, 11.022], [9.753, 7.041, 17.968], [6.927, 1.611, 14.548], [10.74, 1.929, 17.862], [2.174, 3.57, 15.832], [9.659, 1.928, 14.419]]}, "run_times": ["melt and quench of 2 cells with the learned potential PET-MAD, 64 runs (160 atoms): 1,968 to 5,215 s each on 4 vCPUs (AMD EPYC, Intel Xeon).", "r²SCAN relaxation, 125 runs (160 atoms): 128 to 1,288 s each on 16 vCPUs (AMD EPYC, Intel Xeon).", "HSE06 single point, 4 runs (160 atoms): 514 to 918 s each on 16 vCPUs (AMD EPYC, Intel Xeon)."]}